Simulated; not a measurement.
{"series": "Competing phases: rutile TiO₂ with 2 M for Ti and 4 Ta for Ti in 12 formula units, in the lowest arrangement found, stress-free", "what_changes": "M", "about": "These values are gathered from the members' own records, and the series may have further members that aren't given here. A pair of members is compared in the methods that have both. The methods disagree on it if two put it in opposite orders, each by more than any stated margin, and it's otherwise too close to tell if one is within that margin. Signs are counted likewise. A percentage is null where the mean size is within the margin. Agreement between methods doesn't show that they're right.", "quantities": [{"quantity": "the anatase phase's energy over the rutile one's, in meV per formula unit", "methods_and_checks": ["DFT in VASP at 0 K, in small ordered cells, from structures that the learned potential PET-MAD proposed. Each functional has its own relaxations, but for HSE06, which is on the r²SCAN+rVV10 structures. Of the checks against measurements that bear on such cells, r²SCAN+rVV10 passed none and missed 1, as the members' records say. A doped cell is one arrangement in one shape of cell, either of which can decide the sign of a change. Every method here puts undoped anatase, brookite and α-PbO₂-type TiO₂ below rutile, though all three are measured to lie above it."], "members": [{"member": "Mg", "note": "As the cell repeats, its added Mg and Ta atoms form an endless network of sites under 4.7 Å apart.", "r²SCAN+rVV10": 19.4, "PBEsol": -38.6, "LDA": -8.7, "HSE06": -69.6}, {"member": "Zn", "note": "As the cell repeats, its added Ta and Zn atoms form an endless network of sites under 4.7 Å apart.", "r²SCAN+rVV10": 39.5, "PBEsol": -22.3, "LDA": 9.0, "HSE06": -57.6}], "agreement": {"margin": 1.5, "all methods": {"on_each_member's_sign": {"agree": 0, "disagree": 2}, "on_each_pair's_order": {"agree": 1, "disagree": 0}}, "PBEsol against r²SCAN+rVV10": {"on_each_member's_sign": {"agree": 0, "disagree": 2}, "on_each_pair's_order": {"agree": 1, "disagree": 0}, "mean_difference": -59.9, "mean_absolute_difference_as_percent_of_the_mean_size": 203.4, "mean_absolute_difference_in_changes_between_members_as_percent_of_their_mean_size": 18.9}, "LDA against r²SCAN+rVV10": {"on_each_member's_sign": {"agree": 1, "disagree": 1}, "on_each_pair's_order": {"agree": 1, "disagree": 0}, "mean_difference": -29.3, "mean_absolute_difference_as_percent_of_the_mean_size": 99.5, "mean_absolute_difference_in_changes_between_members_as_percent_of_their_mean_size": 11.9}, "HSE06 against r²SCAN+rVV10": {"on_each_member's_sign": {"agree": 0, "disagree": 2}, "on_each_pair's_order": {"agree": 1, "disagree": 0}, "mean_difference": -93.0, "mean_absolute_difference_as_percent_of_the_mean_size": 316.0, "mean_absolute_difference_in_changes_between_members_as_percent_of_their_mean_size": 40.3}}}, {"quantity": "the α-PbO₂-type phase's energy over the rutile one's, in meV per formula unit", "methods_and_checks": ["DFT in VASP at 0 K, in small ordered cells, from structures that the learned potential PET-MAD proposed. Each functional has its own relaxations, but for HSE06, which is on the r²SCAN+rVV10 structures. Of the checks against measurements that bear on such cells, r²SCAN+rVV10 passed none and missed 1, as the members' records say. A doped cell is one arrangement in one shape of cell, either of which can decide the sign of a change. Every method here puts undoped anatase, brookite and α-PbO₂-type TiO₂ below rutile, though all three are measured to lie above it."], "members": [{"member": "Mg", "note": "As the cell repeats, its added Mg and Ta atoms form an endless network of sites under 4.7 Å apart.", "r²SCAN+rVV10": -19.2, "PBEsol": -15.9, "LDA": -22.4, "HSE06": -3.1}, {"member": "Zn", "note": "As the cell repeats, its added Ta and Zn atoms form an endless network of sites under 4.7 Å apart.", "r²SCAN+rVV10": -19.6, "PBEsol": -14.4, "LDA": -20.7, "HSE06": -6.5}], "agreement": {"margin": 1.5, "all methods": {"on_each_member's_sign": {"agree": 2, "disagree": 0}, "on_each_pair's_order": {"agree": 0, "disagree": 1}}, "PBEsol against r²SCAN+rVV10": {"on_each_member's_sign": {"agree": 2, "disagree": 0}, "on_each_pair's_order": {"agree": 0, "disagree": 0, "too_close_to_tell": 1}, "mean_difference": 4.25, "mean_absolute_difference_as_percent_of_the_mean_size": 21.9, "mean_absolute_difference_in_changes_between_members_as_percent_of_their_mean_size": null}, "LDA against r²SCAN+rVV10": {"on_each_member's_sign": {"agree": 2, "disagree": 0}, "on_each_pair's_order": {"agree": 0, "disagree": 0, "too_close_to_tell": 1}, "mean_difference": -2.15, "mean_absolute_difference_as_percent_of_the_mean_size": 11.1, "mean_absolute_difference_in_changes_between_members_as_percent_of_their_mean_size": null}, "HSE06 against r²SCAN+rVV10": {"on_each_member's_sign": {"agree": 2, "disagree": 0}, "on_each_pair's_order": {"agree": 0, "disagree": 0, "too_close_to_tell": 1}, "mean_difference": 14.6, "mean_absolute_difference_as_percent_of_the_mean_size": 75.3, "mean_absolute_difference_in_changes_between_members_as_percent_of_their_mean_size": null}}}]}